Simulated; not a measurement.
{"formula": "Tl2Cr2TiSe6", "space_group": "C2/m", "property": "relaxed structure and formation energy", "method": {"name": "r²SCAN+rVV10", "program": "our DFT code"}, "notes": ["A learned potential took the relaxation's first steps, and DFT finished it. No distortion of lower symmetry was looked for, except any that an order of spins or orbitals brings, so the crystal may be unstable against one.", "The values with spin–orbit coupling rest on a further run, with no atom moved and the spins started along c. All the others leave it out. In our tests on six compounds, our DFT code and VASP differed by 0.01 eV per atom on average in the coupling's effect on the formation energy.", "The hull is built from a list of measured and predicted phases of these elements, in the same method. Most of those were relaxed by a learned potential and then loosely by DFT, which in a few left the potential's cell as it was.", "In our tests the cohesive energies of 22 transition metals missed by 0.4 eV per atom on average, and a compound carries its elements' errors in proportion.", "Without spin–orbit coupling, which lowers free atoms of Tl, Pb, Bi and Po, the cohesive energy is too high.", "A label such as Se1 counts that element's sites, in the structure's order.", "Our list of phases has no other structure of this formula, so none was compared.", "Without a U, the gap in r²SCAN+rVV10 of a compound with moments on an open d shell can be several times too narrow.", "With spin–orbit coupling a gap in r²SCAN+rVV10 is usually too narrow, so it needn't be nearer the real one than the gap without.", "r²SCAN+rVV10 can choose the wrong magnetic order, or give one to a crystal that really has none."], "structure": {"cell": {"a": 6.355, "b": 11.03, "c": 7.966, "beta": 105.31}, "sites": [["Tl", "4g", 0, 0.1641, 0], ["Cr", "4h", 0, 0.3316, 0.5], ["Ti", "2c", 0, 0, 0.5], ["Se", "4i", 0.2774, 0, 0.3152], ["Se", "8j", 0.2306, 0.1665, 0.6857]], "relaxed_in": "r²SCAN+rVV10", "before_relaxation": {"source": "a calculated one from the Alexandria database", "space_group": "C2/m", "cell": {"a": 6.394, "b": 11.089, "c": 8.096, "beta": 105.03}, "sites": [["Tl", "4g", 0, 0.1634, 0], ["Cr", "4h", 0, 0.3315, 0.5], ["Ti", "2c", 0, 0, 0.5], ["Se", "4i", 0.279, 0, 0.3181], ["Se", "8j", 0.2294, 0.1676, 0.6832]]}}, "values": {"formation_energy_eV_per_atom": -0.871, "energy_above_hull_meV_per_atom": 11, "cohesive_energy_eV_per_atom": 3.9, "band_gap_eV": 0.46, "gap_is_direct": false, "least_direct_gap_eV": 0.61, "density_g_per_cm3": 6.38, "volume_Å3_per_atom": 24.48, "magnetic_order": "ferromagnetic", "kind_of_order_is_decided_in_this_method": true, "net_moment_μB_per_formula_unit": 6.0, "formation_energy_with_spin_orbit_eV_per_atom": -0.844, "band_gap_with_spin_orbit_eV": 0.33, "dimensions_of_bonding": 3, "is_polar": false, "nearest_neighbours_Å": {"Cr–Se": 2.54, "Ti–Se": 2.56, "Tl–Se": 3.22}, "neighbours": {"Tl": "6 Se (4 at 3.22 and 2 at 3.23 Å) and 3 Tl (1 at 3.62 and 2 at 3.70 Å)", "Cr": "6 Se (2 at 2.54 and 4 at 2.55 Å) [CrSe₆ octahedron]", "Ti": "6 Se (4 at 2.56 and 2 at 2.58 Å) [TiSe₆ octahedron]", "Se1": "2 Cr at 2.55 Å, 1 Ti at 2.58 Å and 2 Tl at 3.22 Å", "Se2": "2 Cr at 2.54 and 2.55 Å, 1 Ti at 2.56 Å and 2 Tl at 3.22 and 3.23 Å"}, "shortest_distances_of_other_pairs_Å": {"Cr–Cr": 3.65, "Cr–Ti": 3.66}, "lowest_mixture_of_other_formulas": [{"formula": "TlCr3Se5", "space_group": "C2/m", "share_of_atoms": 0.545, "formation_energy_eV_per_atom": -0.804, "structure_is_from": "the Materials Project"}, {"formula": "Tl4TiSe4", "space_group": "P2_1/c", "share_of_atoms": 0.273, "formation_energy_eV_per_atom": -0.757, "structure_is_from": "the Materials Project"}, {"formula": "TiSe2", "space_group": "P-3m1", "share_of_atoms": 0.182, "formation_energy_eV_per_atom": -1.304, "structure_is_from": "the Materials Project"}], "energy_above_that_mixture_meV_per_atom": 11}, "notes_on_the_results": {"notes": ["Through its 6 Se, Tl shares edges with 3 Tl, 4 Cr and 2 Ti, and corners with 4 Cr and 2 Ti. Through its 6 Se, Cr shares edges with 4 Tl, 3 Cr and 3 Ti, and corners with 4 Tl. Through its 6 Se, Ti shares edges with 4 Tl and 6 Cr, and corners with 4 Tl.", "The formation energy is relative to hcp Tl, antiferromagnetic bcc Cr, ω-Ti (lower in r²SCAN+rVV10 than its usual form) and trigonal Se.", "The band gap is indirect, from the zone-boundary point k = (0, 0, 0.5) to a point near k = (0.36, 0, −0.24). Both edges of the gap belong to the majority spin. The least direct gap within one spin lies at the zone-boundary point k = (0, 0, 0.5). Here k is in the reciprocal axes of the conventional cell.", "Spin–orbit coupling changes the gap by at most a third, and on average narrows the direct gaps by under a third of the least one, so the bands are taken not to be inverted by it."], "on_the_method": {"known_error": "On compounds with a large volume per atom in our tests, it missed measured formation enthalpies by 0.06 eV per atom and volumes by 1.7% on average. Its competing phases and elements may have used any of our builds. Put on one zero, their energies agreed within 0.13 meV per atom in nine of ten, but about one magnetic run in fifty ended in another state."}}, "run_times": {"relaxation_and_ground_state": ["The learned potential PET-OMat, first guess at the structure, which DFT may not use (11 atoms): 13 s on 4 vCPUs (AMD EPYC).", "Our DFT code, r²SCAN+rVV10 single point, 2 runs (11 atoms): 15 s (40 k-points, spin-polarised) and 20 s (80 k-points, light settings) on 4 vCPUs (Intel Xeon).", "Our DFT code, r²SCAN+rVV10 single point, 15 runs (spin-polarised): from 13 s (11 atoms, 80 k-points, light settings) to 42 s (44 atoms, 24 k-points, light settings) on 16 vCPUs (Intel Xeon), summing to 5.9 min.", "Our DFT code, r²SCAN+rVV10 relaxation, 4 runs (spin-polarised): from 24 s (11 atoms, 180 k-points, 2 steps) to 38 s (22 atoms, 80 k-points, 2 steps) on 16 vCPUs (Intel Xeon), summing to 2.1 min.", "Our DFT code, r²SCAN+rVV10 single point with band energies, 4 runs (11 atoms, spin-polarised): from 12 s (48 k-points, bands at 15 k-points) to 50 s (160 k-points, bands at 168 k-points) on 16 vCPUs (Intel Xeon), summing to 1.9 min.", "Our DFT code, r²SCAN+rVV10+SOC single point with band energies, 2 runs (11 atoms, 48 k-points): 27 s (bands at 15 k-points) and 36 s (with a search for the band edges over many further k-points) on 16 vCPUs (Intel Xeon).", "Together these used 3.0 vCPU-hours."]}}